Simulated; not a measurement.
{"formula": "Na6SnO5", "space_group": "I4mm", "property": "Mössbauer parameters", "of": {"nucleus": "119Sn"}, "method": {"name": "r²SCAN", "program": "dft", "known_error": "In our tests its isomer shifts missed 27 measured ones by 0.12 mm/s on average, and its splittings were typically a quarter off, and too large for tin(II)."}, "notes": ["The parameters are for atoms at rest. Velocities are for the γ ray of 23.87 keV. The splitting has the sign of eQVzz, for the excited level's tabulated quadrupole moment Q of −132 mb (Stone, IAEA, INDC(NDS)-0833, 2021).", "The isomer shift is against CaSnO₃ or SnO₂, from the density at the nucleus by a straight line that is fitted to the measured shifts of 27 sites. How well it ranks similar crystals hasn't been tested.", "Spin–orbit coupling is left out, which can move the gradients at and beside Sn. In our tests it moved some heavy elements' by next to nothing, and Bi's in Bi₂Se₃ by over half.", "The remaining notes are on the crystal's structure and ground state.", "The gap of an oxide of Zn, Cd, In or tetravalent Sn in r²SCAN is often half the real one."], "values": {"sites": {"Sn": {"isomer_shift_mm_per_s": 0.43, "quadrupole_splitting_mm_per_s": -0.38, "Vzz_1e21_V_per_m2": 4.64, "asymmetry": 0, "Vzz_axis": "along c (towards a neighbouring O)"}}}, "structure": {"cell": {"a": 7.58, "c": 5.452}, "sites": [["Na", "4b", 0, 0.5, 0], ["Na", "8c", 0.1988, 0.1988, 0.1088], ["Sn", "2a", 0, 0, 0.6665], ["O", "2a", 0, 0, 0.2992], ["O", "8d", 0.2648, 0, 0.7621]], "relaxed_in": "r²SCAN", "starting_structure": "a calculated one, made by putting other elements into a structure from the Materials Project or the Crystallography Open Database and relaxing it with the learned potential PET-OMat"}, "ground_state": {"method": "r²SCAN", "program": "dft", "energy_above_hull_meV_per_atom": 10, "magnetic_order": "none"}, "notes_on_the_results": {"notes": ["By Löwdin's projections, Sn's valence shell holds 0.90 s and 1.61 p electrons, of which the p orbital along the axis of Vzz holds 0.53 electrons, and the two across it 0.54 each on average. These counts move charge from anions to cations, so they compare only between sites with like neighbours, and to about 0.03 electron. In our tests an imbalance of under 0.2 electron followed the gradient poorly. In a few test crystals an s electron was worth about +3.6 mm/s of shift, and a p electron −0.4."]}, "run_times": {"this_property": ["r²SCAN single point with electric field gradients (12 atoms, 256 k-points): 21 s on 4 vCPUs (Intel Xeon).", "r²SCAN single point (12 atoms, 256 k-points): 27 s on 4 vCPUs (Intel Xeon).", "Together these used 3.2 vCPU-minutes."]}}